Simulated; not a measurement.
{"formula": "NiHI3", "space_group": "P-1", "property": "electric field gradients and quadrupole couplings", "method": {"name": "r²SCAN+U+rVV10 (U = 2.4 eV on Ni)", "program": "our DFT code", "known_error": "In our tests on 74 crystals, none a known magnet or with a U, 83 quadrupole couplings lay typically 10% from the measured ones, but small ones can be far off, and in four salts with nearly degenerate d orbitals Fe's Mössbauer splittings were mostly 1.6 to 3 times too large."}, "notes": ["The gradients are for atoms at rest. Vzz is the tensor's principal value of largest size. A coupling is the size of eQVzz/h, for the isotope's tabulated quadrupole moment Q (Stone, IAEA, INDC(NDS)-0833, 2021). A site's number counts its element's sites in the structure's order.", "Spin–orbit coupling is left out, which can move the gradients at and beside I. In our tests it moved some heavy elements' by next to nothing, and Bi's in Bi₂Se₃ by over half.", "The gradient at Ni is less sure than the known error says. In our repeats of gradients over 0.3 × 10²¹ V/m² that passed our other checks, our DFT code's and VASP's sizes differed by over a quarter at 17 of 48 sites of Ni and 12 of 44 of Ir, against 4% of all others.", "The gradients are those of the magnetic state, whose order, uneven filling of the orbitals or slight distortion can give a site a gradient or an asymmetry that the structure's symmetry forbids. Where it makes a site's atoms differ, the largest is given. An NQR line leaves out the hyperfine field of that order, which would split it.", "Our tests had no ²H.", "The remaining notes are on the crystal's structure and ground state.", "In our tests on five chlorides and bromides, the gap in r²SCAN with a U was up to 1.5 eV too narrow.", "With spin–orbit coupling a gap in r²SCAN+U+rVV10 is usually too narrow, so it needn't be nearer the real one than the gap without.", "r²SCAN+U+rVV10 can choose the wrong magnetic order, or give one to a crystal that really has none."], "caution": "The crystal's structure or ground state is in some doubt; see the notes after the results.", "values": {"sites": {"Ni": {"Vzz_1e21_V_per_m2": 2.31, "asymmetry": 0.33, "isotope": "61Ni", "quadrupole_coupling_size_MHz": 9.06, "highest_NQR_line_MHz": 4.61}, "H": {"Vzz_1e21_V_per_m2": 1.07, "asymmetry": 0.04, "isotope": "2H", "quadrupole_coupling_size_MHz": 0.074, "highest_NQR_line_MHz": 0.056}, "I1": {"Vzz_1e21_V_per_m2": 77.3, "asymmetry": 0.57, "Vzz_axis": "towards a neighbouring H", "isotope": "127I", "quadrupole_coupling_size_MHz": 1286, "highest_NQR_line_MHz": 366}, "I2": {"Vzz_1e21_V_per_m2": -8.37, "asymmetry": 0.44, "Vzz_axis": "at 57° to its shortest bond (to Ni)", "isotope": "127I", "quadrupole_coupling_size_MHz": 139, "highest_NQR_line_MHz": 40.3}, "I3": {"Vzz_1e21_V_per_m2": -35.6, "asymmetry": 0.26, "Vzz_axis": "at 72° to the line to its nearest atom, an H", "isotope": "127I", "quadrupole_coupling_size_MHz": 592, "highest_NQR_line_MHz": 175}}}, "structure": {"cell": {"a": 4.003, "b": 7.163, "c": 10.063, "alpha": 97.3, "beta": 99.6, "gamma": 89.83}, "sites": [["Ni", "2i", 0.173, 0.0428, 0.3325], ["H", "2i", 0.2397, 0.2347, 0.0358], ["I", "2i", 0.0896, 0.3405, 0.1711], ["I", "2i", 0.2575, 0.7716, 0.5096], ["I", "2i", 0.3855, 0.1439, 0.8166]], "relaxed_in": "r²SCAN+U+rVV10 (U = 2.4 eV on Ni)", "starting_structure": "a calculated one from the Alexandria database"}, "ground_state": {"method": "r²SCAN+U+rVV10", "program": "our DFT code", "energy_above_hull_meV_per_atom": 41, "magnetic_order": "antiferromagnetic"}, "notes_on_the_results": {"notes": ["By Löwdin's projections, I1's p orbital along the axis of Vzz holds 1.28 electrons, and the two across it 1.91 each on average; I2's p orbital along the axis of Vzz holds 1.84 electrons, and the two across it 1.78 each on average; I3's p orbital along the axis of Vzz holds 1.95 electrons, and the two across it 1.74 each on average. These counts move charge from anions to cations, so they compare only between sites with like neighbours, and to about 0.03 electron. In our tests such counts followed large changes of a gradient, but not always those of about 10%.", "The remaining notes are on the crystal's structure and ground state.", "The crystal's relaxation moved far from the starting structure.", "The ground state's band edges weren't searched for again with spin–orbit coupling, so its gap with that may be too wide."]}, "run_times": {"this_property": ["Our DFT code, r²SCAN+U+rVV10 single point with electric field gradients (20 atoms, 72 k-points, spin-polarised): 1.7 min on 16 vCPUs (Intel Xeon).", "Our DFT code, r²SCAN+U+rVV10 single point (20 atoms, 72 k-points, spin-polarised): 2.0 min on 16 vCPUs (Intel Xeon).", "Together these used 59 vCPU-minutes."]}}